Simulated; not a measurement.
{"formula": "Ta2AuC", "space_group": "P6_3/mmc", "property": "plasma frequency and Fermi velocity", "method": {"name": "r²SCAN", "program": "The DFT code and BoltzTraP2 26.3.1", "known_error": "In our tests on 28 metals, its plasma frequencies missed the measured ones by 13% in the median and were mostly too high, most of all in the magnets Fe and FeSn, at 1.7 and 2.6 times the measured."}, "notes": ["BoltzTraP2 interpolated the bands from 2480 irreducible k-points. The sums over the Fermi surface are at 300 K, without spin–orbit coupling. The plasma frequency is Drude's, unscreened. All electrons are taken to have one mean free path λ, which isn't calculated. Correlations that make electrons heavier are left out."], "values": {"plasma_frequency_eV": 5.51, "rms_fermi_velocity_1e5_m_per_s": 6.03, "resistivity_times_mean_free_path_1e-16_ohm_m2": 10.3, "lowest_plasma_frequency_eV": 5.25, "highest_plasma_frequency_eV": 5.64, "resistivity_times_mean_free_path_along_best_axis_1e-16_ohm_m2": 9.44, "resistivity_times_mean_free_path_along_worst_axis_1e-16_ohm_m2": 12.7}, "structure": {"cell": {"a": 3.14, "c": 13.8}, "sites": [["Ta", "4f", "1/3", "2/3", 0.5867], ["Au", "2c", "1/3", "2/3", 0.25], ["C", "2a", 0, 0, 0]], "relaxed_in": "r²SCAN", "starting_structure": "a calculated one, made by putting other elements into a structure from the Materials Project or the Crystallography Open Database and relaxing it with the learned potential PET-OMat"}, "ground_state": {"method": "r²SCAN", "program": "dft", "energy_above_hull_meV_per_atom": 33, "magnetic_order": "none"}, "notes_on_the_results": {"notes": ["The plasma frequency is 5.64 eV in the ab plane and 5.25 along c, with a root mean square of 5.51. On their own k-mesh, these sums have 0.47 states per eV and atom at the Fermi level.", "The resistivity times λ is 9.44 × 10⁻¹⁶ Ω m² in the ab plane and 12.7 along c, with a harmonic mean of 10.3."]}, "run_times": {"this_property": ["r²SCAN single point with band energies, 2 runs (8 atoms, 441 k-points): 14 s (bands at 81 k-points) and 17 s (bands at 144 k-points) on 4 vCPUs (Intel Xeon).", "r²SCAN single point with band energies, 8 runs (8 atoms, 441 k-points): from 8 s to 17 s (both of those: bands at 320 k-points) on 16 vCPUs (AMD EPYC), summing to 95 s.", "BoltzTraP2, band interpolation and Boltzmann transport, 5 runs (8 atoms, 6 bands): from 8 s (144 irreducible k-points) to 64 s (2,480 irreducible k-points) on 4 vCPUs (AMD EPYC), summing to 1.8 min.", "Together these used 34 vCPU-minutes."]}}